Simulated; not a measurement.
{"formula": "BaPtCd2", "space_group": "Cmcm", "property": "orbital make-up of the electronic states", "method": {"name": "r²SCAN, with Löwdin's projections of the states", "program": "our DFT code", "known_error": "In our tests on 61 crystals, our DFT code and VASP agreed within 0.05 eV on a centre and 1 point on a share nine times in ten, but another choice of orbitals often changes a share by 10 to 60% of itself, and typically moves a centre by 0.1 eV, or by 0.3 for an early metal's d and 0.7 for a metal's p."}, "notes": ["Our DFT code projects the states on free atoms' orbitals, made orthogonal by Löwdin's method, and our own script averages over energy, so counts and shares are approximate.", "A shell's centre is the mean energy of the middle 80% of its filled states, over all its element's atoms, and its marks are the means around their 10% and 90% points. Its count includes its share of the bonds, so a formally empty shell has one too.", "In our tests against measurement (in arXiv:1505.05245 and arXiv:2007.11150), r²SCAN put the d states of Zn and Cd 1.6 to 3.2 eV too high.", "Energies are from the Fermi level, and states are counted down to −12 eV, or −17 for Ba 5p and Cd 4d. A shell may have gaps between its marks, so its centre is a mean and needn't be a level. Weight in a distant band can pull a mark far out, and the centre too.", "Densities of states are of both spins, and are converged to about 5%, except beside narrow peaks and in dips. Those at the Fermi level are averaged over about 0.1 eV, so beside a steep edge they take in its tail.", "The empty d shell of Ba is projected on for the shares, and not for the counts.", "The d shell of Ba is wide enough to take in part of the neighbours' states, so its weight at the Fermi level can be too high.", "These states are calculated without spin–orbit coupling, which would split Ba 5p and Pt 5d."], "caution": "Some of these results are doubtful; see the notes after them.", "structure": {"cell": {"a": 4.492, "b": 11.242, "c": 8.28}, "sites": [["Ba", "4c", 0, 0.0582, 0.25], ["Pt", "4c", 0, 0.7793, 0.25], ["Cd", "8f", 0, 0.34, 0.0563]], "relaxed_in": "r²SCAN", "starting_structure": "a calculated one from the Materials Project"}, "values": {"filled_shells": {"Ba 5p": {"electrons_per_atom": 6.0, "centre_eV": -13.81, "lower_mark_eV": -14.0, "upper_mark_eV": -13.6}, "Pt 5d": {"electrons_per_atom": 9.5, "centre_eV": -2.77, "lower_mark_eV": -3.8, "upper_mark_eV": -1.9}, "Cd 4d": {"electrons_per_atom": 10.0, "centre_eV": -8.97, "lower_mark_eV": -9.2, "upper_mark_eV": -8.7}}, "states_at_the_fermi_level_per_eV_per_atom": 0.49, "mean_states_per_eV_per_atom_in_ranges_from_the_fermi_level": {"−1.5 to 0 eV": 0.39, "−0.3 to 0 eV": 0.44, "0 to 0.3 eV": 0.47, "0 to 1.5 eV": 0.46}, "shares_at_the_fermi_level_percent": {"Ba 5d": 38, "Pt 5d": 9, "Cd 4d": 1, "the rest": 52}, "states_at_the_fermi_level_per_eV_per_atom_of_its_element": {"Ba 5d": 0.74, "Pt 5d": 0.18, "Cd 4d": 0.006}}, "ground_state": {"method": "r²SCAN", "program": "our DFT code", "energy_above_hull_meV_per_atom": 0, "magnetic_order": "none"}, "notes_on_the_results": {"notes": ["Within 1.5 eV of the Fermi level the density of states, per eV and atom and averaged over about 0.1 eV, is highest (0.69) at the upper end of that range. Within 1.5 eV of the Fermi level it is lowest (0.26) at −1.35 eV.", "The rest of the states lies in shells that aren't named, such as most elements' outer s, or in no orbital, as between the atoms. At the Fermi level it is so large that the named shells are a poor description. Most metals' empty p shells aren't projected on, so their neighbours' counts and shares take in part of that weight."]}, "run_times": {"this_property": ["Our DFT code, r²SCAN single point with density of states, 2 runs (8 atoms, 405 k-points, 2,048-point k-mesh for the density of states): 29 to 33 s each on 16 vCPUs (AMD EPYC).", "Of these, the runs added for the analysis of the shells (methods run: r²SCAN) used 7.7 vCPU-minutes.", "Of these, the runs added for the analysis of the Fermi level (methods run: r²SCAN) used 8.8 vCPU-minutes.", "A calculation may also rest on runs that weren't added for it."]}}